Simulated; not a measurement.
{"material": "amorphous SiO₂/largely crystalline HfO₂ with an oxide layer of Nb, at 10.9×10¹⁴ cations/cm²", "family": "thinner and thicker dipole layers between amorphous silica and largely crystalline hafnia", "design": {"dopant": "Nb", "codopant": null, "share": 50, "cations": 12}, "added_cations_1e14_per_cm2": {"Nb": 10.88}, "method": "Learned potentials made this structure. NEP89 quenched the two films, and PET-MAD relaxed them, and then, with every mass set to 25 u, melted the middle of the stack at 5000 K, held it at 3200 K for 4.5 ps, cooled it to 1400 K in 9 ps and then to 100 K, and relaxed it. r²SCAN at 500 eV (PAW, Γ point, dipole correction) then relaxed it for up to 12 steps, towards 0.12 eV/Å. Atoms tagged 0 stayed where the potentials put them, and those tagged 2 moved as one body. The undoped stacks' and crystalline oxides' values were calculated beforehand in the DFT code, with the same PAW files. A threshold shift is the vacuum step of a blank, which is the same stack with a layer of HfO₂, less this stack's. The blank's layer has as many cations as this one. What HSE06 adds to the blank is taken from a blank with eight. No cell was tested for whether bonds still join the silica to the hafnia.", "check_against_measurements": "At this dose the method failed its check. With La, Al and Y, mean shifts from the blank were 0.37 V off, where predicting no shift gives 0.29, though the three came out in the measured order. From the stack with no layer, which wasn't the check's zero, they were 0.20 V off. The measured values were interpolated or scaled from other doses, and the other elements and quantities are unchecked at this one. No measured shift was compared for Nb.", "limits": "There is no silicon channel, gate metal or fixed charge, and the layer was put at the interface by hand. The potentials have no explicit long-range electrostatics. PET-MAD's energies favour large dipoles more than r²SCAN's do, so it probably exaggerates differences between layers. The slab's free faces can set its gap. The melt's height is fixed by an assumed volume for each oxide, which the added thickness mostly repeats.", "note": "This is one small glass. Its step scatters from glass to glass by 0.6 to 1.2 V, depending on the layer, so only the mean of many is a prediction. A state's shares are as the DFT code divides it among the atoms, and another division would give other shares.", "zero_of_the_shifts": "The blank only adds HfO₂ to HfO₂, which should shift nothing, yet its vacuum step lies 0.41 ± 0.05 V from that of the stack with no layer, for an unknown cause. So the zero of these shifts is unsure by about that much, and those from the blank were mostly more negative than the measured ones.", "threshold_shift_of_all_cells_V": {"mean": -0.447, "standard_error": 0.063, "cells": 127, "mean_from_the_stack_with_no_layer": -0.03}, "r2SCAN": {"vacuum_step_hafnia_less_silica_eV": -1.562, "slab_gap_eV": 3.137, "highest_filled_state_shares": {"O": 0.96, "Si": 0.0, "Hf": 0.04, "Nb": 0.01}, "lowest_empty_state_shares": {"O": 0.32, "Si": 0.01, "Hf": 0.01, "Nb": 0.66}, "threshold_shift_V": -0.985, "largest_force_left_eV_per_angstrom": 0.061, "dopants": {"Nb": {"effective_coordination_number": 4.74, "oxygen_bond_angstrom": 1.927, "share_of_its_oxygens_on_Si": 0.26, "share_of_its_oxygens_on_Hf": 0.54}}, "Si_O_Si_bridges": 40, "oxygens_on_one_Si": 16, "O_O_bonds": 0}, "structure_from_the_learned_potentials": {"cell_angstrom": [10.5, 10.5, 31.0], "elements": "O O Si O O O O Si Si O O Si O O O Si O O Si Si Si O O Si O O O Si O O Si Si O O O O O Si Si O O O Si Si O O Si O O Si O O O O O O O O O Si O Si Si O O O O Si Si O O Si Hf O O O Hf Hf O O O Hf O Hf O Hf Hf O O Hf Hf O O O O Hf O O O O Hf Hf O Hf Hf O O O O O O O O O Hf Hf Hf Hf O O O O O Hf O O Hf O O O O Hf O O O Hf Hf O O O Hf O O O O O O Nb Nb O Nb O O O Nb O O O Nb O O O O O O O O O O O Nb Nb O O O Nb O Nb Nb O Nb Nb O O O O", "tags": "100010111010110001101101111100110011101101010001000101011110010100001000112212121111212222222122211212122112112211121222122111111112122211221221111111111111111111111111111111111111111111", "positions_angstrom": [[8.277, 1.35, 15.603], [0.514, 7.755, 7.836], [7.578, 5.099, 5.874], [5.448, 2.96, 7.228], [8.829, 8.061, 11.348], [6.96, 9.418, 5.657], [5.416, 8.498, 14.21], [10.46, 9.851, 16.255], [2.649, 0.522, 9.28], [1.35, 4.02, 5.29], [2.188, 0.601, 12.946], [0.034, 3.964, 6.274], [9.591, 0.066, 11.461], [5.488, 8.444, 11.469], [3.249, 5.728, 5.52], [6.077, 6.374, 8.128], [7.47, 6.648, 5.3], [9.769, 6.327, 9.488], [8.268, 9.551, 11.493], [3.808, 7.034, 6.284], [5.032, 2.818, 10.847], [3.27, 6.434, 15.39], [5.039, 7.69, 5.455], [4.442, 0.238, 16.39], [3.486, 4.546, 17.53], [7.447, 9.956, 10.176], [5.728, 1.477, 10.264], [5.202, 6.901, 11.098], [6.71, 7.757, 7.561], [0.316, 5.029, 7.466], [7.006, 0.859, 9.51], [3.514, 0.711, 12.012], [4.504, 6.445, 7.658], [2.979, 3.756, 7.361], [9.003, 9.339, 15.826], [3.232, 10.401, 10.648], [10.283, 2.885, 11.614], [4.164, 3.02, 8.185], [9.856, 6.896, 11.001], [6.93, 7.872, 16.7], [4.05, 3.232, 5.037], [1.876, 5.89, 9.342], [5.555, 2.891, 5.622], [2.166, 10.402, 14.393], [9.461, 0.794, 8.468], [3.743, 1.508, 8.594], [9.966, 0.881, 6.938], [4.807, 0.1, 12.755], [0.534, 10.145, 6.626], [2.902, 4.169, 5.77], [2.411, 9.718, 8.365], [5.995, 6.411, 9.756], [6.595, 4.036, 5.11], [9.214, 4.164, 14.24], [0.008, 2.388, 6.662], [7.332, 9.718, 12.793], [5.694, 6.113, 12.413], [3.589, 6.716, 11.052], [0.912, 7.359, 11.251], [0.559, 6.25, 8.476], [9.084, 4.483, 5.708], [5.747, 9.283, 12.846], [1.488, 8.949, 7.28], [4.545, 3.744, 9.585], [8.576, 0.774, 6.128], [6.12, 1.372, 5.447], [6.996, 5.216, 7.409], [7.029, 0.372, 6.383], [2.075, 6.235, 10.927], [2.605, 8.134, 6.394], [6.599, 0.377, 8.007], [6.583, 7.89, 5.936], [10.01, 1.877, 18.821], [8.622, 8.809, 18.496], [6.609, 5.512, 25.955], [1.69, 0.264, 24.149], [1.66, 3.66, 21.024], [2.801, 9.011, 24.431], [1.59, 2.325, 19.005], [9.467, 3.762, 23.95], [5.618, 5.36, 22.472], [6.601, 6.06, 20.821], [0.862, 8.514, 16.584], [8.885, 3.708, 21.589], [4.167, 2.014, 25.919], [7.85, 10.38, 17.127], [0.215, 0.26, 25.536], [4.22, 0.265, 23.955], [9.416, 2.014, 25.91], [2.804, 2.014, 24.44], [8.051, 5.511, 24.427], [9.414, 5.516, 25.906], [6.611, 9.007, 25.955], [2.888, 2.095, 22.251], [1.358, 2.012, 25.963], [5.466, 0.258, 25.54], [4.218, 3.761, 23.956], [0.051, 5.008, 21.668], [7.973, 4.044, 16.651], [6.936, 3.759, 24.148], [3.332, 5.966, 18.99], [5.464, 7.259, 25.533], [6.906, 3.946, 20.652], [5.465, 3.76, 25.541], [8.053, 2.011, 24.433], [8.155, 5.569, 22.286], [0.971, 7.718, 21.331], [1.687, 3.762, 24.149], [2.9, 4.866, 22.146], [4.659, 7.039, 17.833], [9.465, 7.26, 23.944], [6.937, 0.26, 24.145], [7.115, 5.723, 18.705], [1.207, 5.485, 16.422], [7.214, 3.633, 18.655], [0.212, 3.762, 25.538], [5.138, 7.336, 15.787], [2.801, 5.513, 24.433], [1.357, 5.514, 25.957], [9.469, 0.265, 23.948], [3.092, 9.298, 22.362], [4.215, 7.259, 23.949], [6.61, 2.008, 25.959], [4.735, 8.912, 18.809], [5.416, 2.167, 22.009], [8.312, 1.943, 22.363], [9.739, 0.529, 21.878], [9.127, 3.602, 19.514], [6.087, 10.142, 21.586], [3.796, 10.289, 20.207], [8.429, 7.202, 20.367], [0.212, 7.261, 25.53], [8.751, 9.108, 22.116], [1.684, 7.262, 24.138], [4.167, 9.01, 25.905], [8.051, 9.01, 24.425], [7.593, 9.265, 20.327], [5.945, 7.918, 20.174], [6.935, 7.261, 24.138], [1.359, 9.008, 25.955], [9.758, 6.9, 21.873], [9.416, 9.012, 25.901], [4.166, 5.514, 25.91], [3.807, 3.149, 20.032], [9.49, 5.612, 11.941], [5.92, 3.661, 11.855], [6.422, 10.007, 18.687], [2.638, 4.328, 15.622], [6.966, 2.524, 15.956], [3.466, 0.493, 15.159], [9.963, 4.466, 15.984], [0.04, 2.367, 21.205], [2.242, 8.777, 14.261], [0.8, 0.24, 15.185], [8.13, 7.101, 17.841], [3.909, 0.896, 17.797], [7.979, 1.78, 18.07], [3.763, 4.195, 14.05], [0.045, 4.336, 12.797], [1.089, 3.899, 14.541], [0.862, 10.413, 20.734], [1.258, 1.314, 9.655], [9.372, 6.196, 16.871], [3.721, 2.274, 11.654], [2.863, 7.999, 19.377], [1.74, 5.008, 19.6], [0.398, 6.522, 14.129], [4.381, 9.166, 16.761], [5.672, 2.992, 17.51], [5.949, 5.659, 15.038], [5.506, 4.594, 13.538], [3.306, 2.654, 18.256], [10.124, 0.272, 17.567], [8.119, 2.006, 9.987], [2.642, 2.652, 16.35], [2.112, 9.086, 20.809], [1.669, 5.001, 11.932], [1.517, 7.293, 15.254], [4.589, 3.964, 21.869], [6.357, 3.037, 14.308], [4.529, 0.52, 21.907], [9.937, 1.467, 10.292], [10.336, 3.081, 17.067], [4.731, 5.424, 20.217], [8.817, 0.462, 20.125], [5.998, 0.628, 16.161]]}, "structure_after_r2SCAN": {"cell_angstrom": [10.5, 10.5, 31.0], "elements": "O O Si O O O O Si Si O O Si O O O Si O O Si Si Si O O Si O O O Si O O Si Si O O O O O Si Si O O O Si Si O O Si O O Si O O O O O O O O O Si O Si Si O O O O Si Si O O Si Hf O O O Hf Hf O O O Hf O Hf O Hf Hf O O Hf Hf O O O O Hf O O O O Hf Hf O Hf Hf O O O O O O O O O Hf Hf Hf Hf O O O O O Hf O O Hf O O O O Hf O O O Hf Hf O O O Hf O O O O O O Nb Nb O Nb O O O Nb O O O Nb O O O O O O O O O O O Nb Nb O O O Nb O Nb Nb O Nb Nb O O O O", "tags": "100010111010110001101101111100110011101101010001000101011110010100001000112212121111212222222122211212122112112211121222122111111112122211221221111111111111111111111111111111111111111111", "positions_angstrom": [[8.721, 1.088, 15.565], [0.514, 7.755, 7.836], [7.578, 5.099, 5.874], [5.448, 2.96, 7.228], [8.928, 7.995, 11.393], [6.96, 9.418, 5.657], [5.754, 8.334, 14.228], [10.91, 9.518, 16.3], [2.688, 0.5, 9.286], [1.35, 4.02, 5.29], [2.459, 0.435, 13.018], [0.034, 3.964, 6.274], [9.729, 0.024, 11.426], [5.791, 8.239, 11.537], [3.249, 5.728, 5.52], [6.077, 6.374, 8.128], [7.47, 6.648, 5.3], [9.816, 6.277, 9.539], [8.42, 9.509, 11.461], [3.808, 7.034, 6.284], [5.186, 2.724, 10.82], [3.692, 6.145, 15.343], [5.039, 7.69, 5.455], [4.892, -0.1, 16.349], [3.949, 4.192, 17.462], [7.576, 9.882, 10.146], [5.797, 1.356, 10.231], [5.242, 6.801, 11.084], [6.71, 7.757, 7.561], [0.316, 5.029, 7.466], [7.109, 0.787, 9.495], [3.718, 0.599, 12.008], [4.504, 6.445, 7.658], [2.979, 3.756, 7.361], [9.45, 9.045, 15.839], [3.324, 10.374, 10.628], [10.448, 2.873, 11.622], [4.164, 3.02, 8.185], [9.955, 6.83, 11.057], [7.375, 7.482, 16.685], [4.05, 3.232, 5.037], [1.914, 5.908, 9.29], [5.555, 2.891, 5.622], [2.555, 10.134, 14.406], [9.461, 0.794, 8.468], [3.743, 1.508, 8.594], [9.966, 0.881, 6.938], [5.002, -0.087, 12.697], [0.534, 10.145, 6.626], [2.902, 4.169, 5.77], [2.411, 9.718, 8.365], [6.037, 6.32, 9.747], [6.595, 4.036, 5.11], [9.534, 4.023, 14.284], [0.008, 2.388, 6.662], [7.529, 9.713, 12.788], [5.449, 5.832, 12.357], [3.637, 6.889, 10.918], [0.999, 7.334, 11.25], [0.559, 6.25, 8.476], [9.084, 4.483, 5.708], [5.993, 9.148, 12.864], [1.488, 8.949, 7.28], [4.606, 3.678, 9.613], [8.576, 0.774, 6.128], [6.12, 1.372, 5.447], [6.996, 5.216, 7.409], [7.029, 0.372, 6.383], [2.176, 6.257, 10.862], [2.605, 8.134, 6.394], [6.599, 0.377, 8.007], [6.583, 7.89, 5.936], [10.485, 1.553, 18.819], [9.037, 8.489, 18.472], [7.14, 5.08, 25.921], [2.221, -0.168, 24.115], [2.127, 3.336, 20.946], [3.332, 8.579, 24.397], [2.064, 2.017, 18.982], [9.998, 3.33, 23.917], [6.123, 4.96, 22.464], [7.067, 5.698, 20.791], [1.313, 8.173, 16.588], [9.358, 3.316, 21.559], [4.698, 1.582, 25.886], [8.284, 10.089, 17.113], [0.746, -0.171, 25.502], [4.751, -0.167, 23.921], [9.946, 1.582, 25.877], [3.335, 1.582, 24.406], [8.582, 5.079, 24.394], [9.945, 5.085, 25.873], [7.142, 8.575, 25.922], [3.421, 1.572, 22.215], [1.889, 1.58, 25.929], [5.997, -0.174, 25.506], [4.748, 3.329, 23.922], [0.534, 4.618, 21.615], [8.37, 3.708, 16.65], [7.467, 3.328, 24.114], [3.828, 5.622, 18.926], [5.995, 6.827, 25.5], [7.309, 3.56, 20.637], [5.996, 3.328, 25.507], [8.584, 1.579, 24.399], [8.646, 5.182, 22.236], [1.452, 7.331, 21.311], [2.218, 3.33, 24.116], [3.407, 4.41, 22.118], [5.124, 6.686, 17.759], [9.996, 6.829, 23.91], [7.468, -0.172, 24.112], [7.55, 5.333, 18.717], [1.64, 5.207, 16.419], [7.63, 3.246, 18.63], [0.743, 3.33, 25.505], [5.581, 7.036, 15.725], [3.332, 5.082, 24.4], [1.888, 5.082, 25.923], [10.0, -0.166, 23.915], [3.608, 8.855, 22.323], [4.746, 6.827, 23.916], [7.141, 1.576, 25.926], [5.212, 8.566, 18.778], [5.932, 1.77, 22.004], [8.831, 1.543, 22.334], [10.252, 0.138, 21.847], [9.55, 3.252, 19.509], [6.561, 9.785, 21.523], [4.258, 9.902, 20.167], [8.913, 6.825, 20.294], [0.743, 6.829, 25.497], [9.232, 8.695, 22.088], [2.215, 6.83, 24.105], [4.698, 8.578, 25.872], [8.582, 8.579, 24.392], [8.063, 8.932, 20.32], [6.446, 7.554, 20.094], [7.466, 6.829, 24.104], [1.89, 8.577, 25.922], [10.233, 6.525, 21.82], [9.947, 8.58, 25.867], [4.696, 5.082, 25.877], [4.312, 2.795, 19.984], [9.683, 5.557, 12.04], [6.231, 3.491, 11.755], [6.866, 9.69, 18.65], [2.983, 3.978, 15.622], [7.372, 2.22, 15.856], [3.903, 0.166, 15.139], [10.35, 4.186, 16.011], [0.522, 1.986, 21.124], [2.608, 8.509, 14.216], [1.243, -0.049, 15.277], [8.543, 6.758, 17.896], [4.353, 0.565, 17.746], [8.44, 1.424, 18.086], [4.166, 3.82, 14.13], [0.329, 4.292, 12.826], [1.427, 3.644, 14.502], [1.37, 10.03, 20.725], [1.3, 1.285, 9.652], [9.817, 5.866, 16.945], [3.94, 2.184, 11.734], [3.345, 7.618, 19.337], [2.227, 4.676, 19.55], [0.794, 6.216, 14.117], [4.842, 8.838, 16.742], [6.095, 2.642, 17.472], [6.439, 5.445, 14.846], [5.82, 4.337, 13.465], [3.78, 2.32, 18.206], [10.584, -0.07, 17.611], [8.178, 1.957, 10.031], [2.98, 2.301, 16.348], [2.609, 8.69, 20.78], [1.887, 4.983, 11.855], [1.957, 6.999, 15.214], [5.134, 3.561, 21.824], [6.75, 2.77, 14.231], [4.974, 0.147, 21.886], [10.005, 1.483, 10.309], [10.754, 2.785, 17.068], [5.188, 5.114, 20.208], [9.305, 0.081, 20.12], [6.444, 0.312, 16.113]]}, "run_times": ["melt and quench of 2 cells with the learned potential PET-MAD, 64 runs (186 atoms): 3,165 to 6,610 s each on 4 vCPUs (AMD EPYC, Intel Xeon).", "r²SCAN relaxation, 128 runs (186 atoms): 113 to 1,153 s each on 16 vCPUs (AMD EPYC, Intel Xeon).", "HSE06 single point, 4 runs (186 atoms): 591 to 1,228 s each on 16 vCPUs (AMD EPYC, Intel Xeon)."]}